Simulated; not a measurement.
{"formula": "Na3Mg2NpO6", "space_group": "C2/m", "property": "electric field gradients and quadrupole couplings", "method": {"name": "r²SCAN+U (U = 1 eV on Np)", "program": "dft", "known_error": "In our tests on 74 crystals, none a known magnet or with a U, 83 quadrupole couplings lay typically 10% from the measured ones, but small ones can be far off, and in four salts with nearly degenerate d orbitals Fe's Mössbauer splittings were mostly 1.6 to 3 times too large."}, "notes": ["The gradients are for atoms at rest. Vzz is the tensor's principal value of largest size. A coupling is the size of eQVzz/h, for the isotope's tabulated quadrupole moment Q (Stone, IAEA, INDC(NDS)-0833, 2021). A site's number counts its element's sites in the structure's order.", "Spin–orbit coupling is left out, which can move the gradients at and beside Np. In our tests it moved some heavy elements' by next to nothing, and Bi's in Bi₂Se₃ by over half.", "The gradients are those of the magnetic state, whose order, uneven filling of the orbitals or slight distortion can give a site a gradient or an asymmetry that the structure's symmetry forbids. Where it makes a site's atoms differ, the largest is given. An NQR line leaves out the hyperfine field of that order, which would split it.", "The remaining notes are on the crystal's structure and ground state.", "The ground state's moments on neptunium are the spins alone, without the orbital moments that spin–orbit coupling brings. The real moments on neptunium, and their order, may be quite different, or they may vanish.", "With spin–orbit coupling a gap in r²SCAN+U is usually too narrow, so it needn't be nearer the real one than the gap without.", "r²SCAN+U can choose the wrong magnetic order, or give one to a crystal that really has none."], "caution": "Some of these results are doubtful; see the notes after them.", "values": {"sites": {"Na1": {"Vzz_1e21_V_per_m2": -0.77, "asymmetry": 0.21, "Vzz_axis": "at 44° to its shortest bond (to O)", "isotope": "23Na", "quadrupole_coupling_size_MHz": 1.93, "highest_NQR_line_MHz": 0.97}, "Na2": {"Vzz_1e21_V_per_m2": -0.78, "asymmetry": 0.27, "Vzz_axis": "at 48° to its shortest bond (to O)", "isotope": "23Na", "quadrupole_coupling_size_MHz": 1.96, "highest_NQR_line_MHz": 0.994}, "Mg": {"Vzz_1e21_V_per_m2": 0.52, "asymmetry": 0.51, "isotope": "25Mg", "quadrupole_coupling_size_MHz": 2.51, "highest_NQR_line_MHz": 0.719}, "Np": {"Vzz_1e21_V_per_m2": null}, "O1": {"Vzz_1e21_V_per_m2": 0.5, "asymmetry": 0.06, "isotope": "17O", "quadrupole_coupling_size_MHz": 0.308, "highest_NQR_line_MHz": 0.092}, "O2": {"Vzz_1e21_V_per_m2": 0.67, "asymmetry": 0.87, "isotope": "17O", "quadrupole_coupling_size_MHz": 0.413, "highest_NQR_line_MHz": 0.111}}}, "structure": {"cell": {"a": 5.497, "b": 9.509, "c": 5.707, "beta": 108.17}, "sites": [["Na", "2a", 0, 0, 0], ["Na", "4g", 0, 0.3245, 0], ["Mg", "4h", 0, 0.1669, 0.5], ["Np", "2d", 0, 0.5, 0.5], ["O", "4i", 0.235, 0, 0.707], ["O", "8j", 0.2373, 0.3337, 0.7081]], "relaxed_in": "r²SCAN+U (U = 1 eV on Np)", "starting_structure": "a calculated one from the Alexandria database"}, "ground_state": {"method": "r²SCAN+U", "program": "dft", "energy_above_hull_meV_per_atom": 44, "magnetic_order": "ferromagnetic", "kind_of_order_is_decided_in_this_method": false}, "notes_on_the_results": {"notes": ["In 10²¹ V/m², Vzz comes out as +36.5 (asymmetry 0.29) at Np. That isn't given as a value, since the f shell may be partly filled, and this calculation can't be relied on for which of its orbitals are filled.", "Where the asymmetry is near 1, Vzz's sign and axis say little.", "The remaining notes are on the crystal's structure and ground state.", "The magnetic order is undecided, since the lowest states are too close to rank with confidence.", "The electrons with a U may settle in several states, and this is the lowest that a search found in this cell."]}, "run_times": {"this_property": ["r²SCAN+U single point with electric field gradients (12 atoms, 294 k-points, spin-polarised): 28 s on 16 vCPUs (Intel Xeon)."]}}